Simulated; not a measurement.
{"formula": "Ca2LaSi4", "space_group": "Immm", "property": "plasma frequency and Fermi velocity", "method": {"name": "r²SCAN", "program": "The DFT code and BoltzTraP2 26.3.1", "known_error": "In our tests on 28 metals, its plasma frequencies missed the measured ones by 13% in the median and were mostly too high, most of all in the magnets Fe and FeSn, at 1.7 and 2.6 times the measured."}, "notes": ["BoltzTraP2 interpolated the bands from 598 irreducible k-points. The sums over the Fermi surface are at 300 K, without spin–orbit coupling. The plasma frequency is Drude's, unscreened. All electrons are taken to have one mean free path λ, which isn't calculated. Correlations that make electrons heavier are left out."], "values": {"plasma_frequency_eV": 3.36, "rms_fermi_velocity_1e5_m_per_s": 4.94, "resistivity_times_mean_free_path_1e-16_ohm_m2": 22.9, "lowest_plasma_frequency_eV": 2.67, "highest_plasma_frequency_eV": 4.36, "resistivity_times_mean_free_path_along_best_axis_1e-16_ohm_m2": 14.9, "resistivity_times_mean_free_path_along_worst_axis_1e-16_ohm_m2": 34.8}, "structure": {"cell": {"a": 3.916, "b": 4.528, "c": 17.909}, "sites": [["Ca", "4i", 0, 0, 0.1835], ["La", "2b", 0, 0.5, 0.5], ["Si", "4i", 0, 0, 0.3565], ["Si", "4j", 0.5, 0, 0.4331]], "relaxed_in": "r²SCAN", "starting_structure": "a calculated one from the Alexandria database"}, "ground_state": {"method": "r²SCAN", "program": "dft", "energy_above_hull_meV_per_atom": 3, "magnetic_order": "none"}, "notes_on_the_results": {"notes": ["The plasma frequency is 4.36 eV along a, 2.78 along b and 2.67 along c, with a root mean square of 3.36. On their own k-mesh, these sums have 0.40 states per eV and atom at the Fermi level.", "The resistivity times λ is 14.9 × 10⁻¹⁶ Ω m² along a, 28.5 along b and 34.8 along c, with a harmonic mean of 22.9."]}, "run_times": {"this_property": ["r²SCAN single point with band energies (7 atoms, 320 k-points, bands at 93 k-points): 13 s on 4 vCPUs (AMD EPYC).", "r²SCAN single point with band energies, 4 runs (7 atoms, 320 k-points): from 8 s (bands at 214 k-points) to 17 s (bands at 320 k-points) on 16 vCPUs (AMD EPYC), summing to 44 s.", "BoltzTraP2, band interpolation and Boltzmann transport, 3 runs (7 atoms): from 4 s (3 bands, 93 irreducible k-points) to 6 s (4 bands, 598 irreducible k-points) on 4 vCPUs (AMD EPYC), summing to 14 s.", "Together these used 14 vCPU-minutes."]}}